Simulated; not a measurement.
{"formula": "PdAs3", "space_group": "Im-3", "property": "relaxed structure and formation energy", "method": {"name": "r²SCAN", "program": "dft", "known_error": "On compounds other than oxides and halides in our tests, it missed measured formation enthalpies by 0.06 eV per atom and volumes by 1.6% on average. Its competing phases and elements may have used any of our builds. Put on one zero, their energies agreed within 0.13 meV per atom in nine of ten, but about one magnetic run in fifty ended in another state."}, "notes": ["A learned potential took the relaxation's first steps, and DFT finished it. No distortion of lower symmetry was looked for, except any that an order of spins or orbitals brings, so the crystal may be unstable against one.", "The hull is built from a list of measured and predicted phases of these elements, in the same method. Most of those were relaxed by a learned potential and then loosely by DFT, which in a few left the potential's cell as it was.", "In our tests the cohesive energies of 22 transition metals missed by 0.4 eV per atom on average, and a compound carries its elements' errors in proportion.", "The states at the Fermi level are averaged over about 0.1 eV.", "Our list of phases has no other structure of this formula, so none was compared."], "structure": {"cell": {"a": 8.695}, "sites": [["Pd", "8c", 0.25, 0.25, 0.25], ["As", "24g", 0, 0.1436, 0.3558]], "relaxed_in": "r²SCAN", "before_relaxation": {"source": "a calculated one, made by putting other elements into a structure from the Materials Project or the Crystallography Open Database and relaxing it with the learned potential PET-OMat", "space_group": "Im-3", "cell": {"a": 8.769}, "sites": [["Pd", "8c", 0.25, 0.25, 0.25], ["As", "24g", 0, 0.1447, 0.3547]]}}, "values": {"formation_energy_eV_per_atom": -0.21, "energy_above_hull_meV_per_atom": 49, "cohesive_energy_eV_per_atom": 3.39, "band_gap_eV": 0.0, "states_at_fermi_level_per_eV_per_atom": 0.55, "unenhanced_sommerfeld_coefficient_mJ_per_K2_per_mol_of_atoms": 1.3, "density_g_per_cm3": 6.69, "volume_Å3_per_atom": 20.54, "magnetic_order": "none", "dimensions_of_bonding": 3, "is_polar": false, "nearest_neighbours_Å": {"As–As": 2.5, "Pd–As": 2.54}, "neighbours": {"Pd": "6 As at 2.54 Å [PdAs₆ octahedron, angles 82 to 98°]", "As": "2 As at 2.50 and 2.51 Å and 2 Pd at 2.54 Å"}, "lowest_mixture_of_other_formulas": [{"formula": "PdAs2", "space_group": "Pa-3", "share_of_atoms": 0.75, "formation_energy_eV_per_atom": -0.345, "structure_is_from": "the Materials Project"}, {"formula": "As", "share_of_atoms": 0.25}], "energy_above_that_mixture_meV_per_atom": 49}, "notes_on_the_results": {"notes": ["Through its 6 As, Pd shares corners with 6 Pd (Pd–As–Pd 118°).", "The formation energy is relative to fcc Pd (ferromagnetic in r²SCAN, unlike the real metal; the moments lower that metal by about 10 meV per Pd atom) and black As (not its usual form).", "The relaxed crystal is itself among the listed phases, one built by analogy with a form of PdP₃.", "No lower state came from starting with parallel or opposed spins."]}, "run_times": {"relaxation_and_ground_state": ["The learned potential PET-MAD, first guess at the structure, which DFT may not use (16 atoms): 12 s on 4 vCPUs (Intel Xeon).", "r²SCAN single point, 9 runs: from 6 s (16 atoms, 5×5×5 k-mesh, light settings) to 1.9 min (32 atoms, 54 k-points, spin-polarised, light settings) on 4 vCPUs, summing to 4.1 min.", "r²SCAN relaxation (16 atoms, 5×5×5 k-mesh, 4 steps): 24 s on 4 vCPUs (Intel Xeon 6975P-C).", "r²SCAN single point with band energies (16 atoms, 6×6×6 k-mesh, bands at 59 k-points): 25 s on 4 vCPUs (AMD EPYC 9R45).", "Together these used 20 vCPU-minutes."]}}